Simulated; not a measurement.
{"formula": "MgZn4S5", "space_group": "P3m1", "property": "point defect", "of": {"defect": "Zn on Mg's site", "site": ["Mg", "1a", 0, 0, 0.2048]}, "method": {"name": "HSE06 supercell at one k-point, with the atoms held where r²SCAN left them after a search in PBEsol, and corrected for its size", "program": "VASP 6.6.1, with our DFT code for the band gap and the permittivities, and pydefect 0.10.1 for the correction", "known_error": "This sort of defect wasn't checked systematically, but donors' levels deeper than 0.1 eV were 0.3 eV from measured ones on average, and anion vacancies' 0.5 eV."}, "notes": ["VASP then ran HSE06 on one of the defect's structures and on the perfect cell, with the atoms held. Those are the states that were stable in r²SCAN or might become so, and the hybrid hasn't tested any other charge. The valence-band top is the perfect cell's highest level, moved by r²SCAN's step from its k-point to the true top, and the gap of 3.5 eV is HSE06's by our DFT code.", "An electron that might trap itself beside it wasn't sought. Only the nearest neighbours are listed, so longer bonds may be left out.", "The remaining notes are on the crystal's structure and ground state.", "The gap in r²SCAN is typically 20 to 30% too narrow, by our tests."], "caution": "Some of these results are doubtful; see the notes after them.", "structure": {"cell": {"a": 3.844, "c": 31.549}, "sites": [["Mg", "1a", 0, 0, 0], ["Mg", "1a", 0, 0, 0.2048], ["Zn", "1a", 0, 0, 0.4055], ["Zn", "1a", 0, 0, 0.6023], ["Zn", "1a", 0, 0, 0.7991], ["Zn", "1b", "1/3", "2/3", 0.1022], ["Zn", "1b", "1/3", "2/3", 0.3071], ["Zn", "1b", "1/3", "2/3", 0.5039], ["Zn", "1b", "1/3", "2/3", 0.7007], ["Zn", "1b", "1/3", "2/3", 0.8974], ["S", "1a", 0, 0, 0.1269], ["S", "1a", 0, 0, 0.3313], ["S", "1a", 0, 0, 0.5281], ["S", "1a", 0, 0, 0.725], ["S", "1a", 0, 0, 0.9221], ["S", "1b", "1/3", "2/3", 0.0283], ["S", "1b", "1/3", "2/3", 0.2331], ["S", "1b", "1/3", "2/3", 0.4297], ["S", "1b", "1/3", "2/3", 0.6266], ["S", "1b", "1/3", "2/3", 0.8233]], "relaxed_in": "r²SCAN", "starting_structure": "a calculated one from the Alexandria database"}, "values": {"host_band_gap_eV": 3.45, "stable_charges": [0], "transition_levels": []}, "ground_state": {"method": "r²SCAN", "program": "our DFT code", "energy_above_hull_meV_per_atom": 18, "magnetic_order": "none"}, "notes_on_the_results": {"notes": ["Charges from +2 to −2 were calculated, in a supercell of 180 atoms whose images lie 11.5 Å apart. There, at one mean-value k-point, away from Γ, VASP relaxed 17 defect structures with PBEsol, and then, with r²SCAN, the best at each charge that the defect held. A relaxation stops, often at its first step in the second functional, once it is predicted to gain under 4 meV more in the first or 8 meV in the second, and that gain is counted. One that runs out of steps may have up to 50 meV left. The size correction (after Kumagai and Oba) uses a static permittivity of 8.0 to 8.2 by axis. Of two sites it is on the one that is lowest at a charge of 0, by 0.00 eV in PBEsol. Its other charges were started only there, and on another site its levels may differ.", "The defect is neutral at every Fermi level, with no level found in the gap. No positive state was found to be stable in the gap. No negative state was found to be stable in the gap.", "Counting from the valence-band top, the study from r²SCAN's energies, in the same gap, has no level in the gap.", "At a charge of 0, it has 4 S at 2.32 to 2.37 Å, where Mg had 4 S at 2.39 to 2.46 Å.", "HSE06 often makes so wide a gap too narrow, by a few tenths of an eV or, in the widest, by over 2 eV, so levels may lie further from one edge or both than is given, and one just inside the true gap may be missed."]}, "run_times": {"this_property": ["Our DFT code, r²SCAN single point (20 atoms, 36 k-points): 17 s on 4 vCPUs (AMD EPYC).", "Our DFT code, HSE06 single point (20 atoms, 36 k-points): 94 s on 16 vCPUs (AMD EPYC).", "Our DFT code, r²SCAN single point with band energies (20 atoms, 64 k-points, bands at 4 k-points): 37 s on 4 vCPUs (AMD EPYC).", "Our DFT code, r²SCAN DFPT Γ-point phonons, permittivity and Born charges with their ground state (20 atoms, 49 k-points, further k-points of its own for the field's response): 2.1 min on 16 vCPUs (AMD EPYC).", "pydefect, finite-size charge corrections, 18 runs: 3 to 12 s each on 4 vCPUs (AMD EPYC), summing to 80 s.", "Its runs, timed or not, include those on the perfect crystal, and the semilocal search for the defect's structures."]}}